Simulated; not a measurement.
{"formula": "Ba2SrHf2O7", "space_group": "I4/mmm", "property": "elastic stiffness", "method": {"name": "r²SCAN, from the stresses under strains of about 1% with the atoms relaxed, at 0 K", "program": "dft", "known_error": "In our tests of r²SCAN on semiconductors and insulators without moments, the bulk modulus was typically 6% from the measured one (167 crystals), and the shear modulus 4%, mostly too high (57)."}, "notes": ["The constants are the independent ones, in Voigt's notation, with x along a and y in the plane of a and b.", "The first three moduli are a polycrystal's, as Hill's means of Reuss's and Voigt's bounds, and they give the sound speeds and the Debye temperature. The hydrostatic bulk modulus is a single crystal's, in the limit of zero pressure. The minimum conductivity is Cahill's estimate of what vibrations alone would carry in the same solid fully disordered, at high temperature, and isn't the crystal's.", "An elastically stable crystal can still have unstable vibrations.", "The values leave out spin–orbit coupling.", "The remaining notes are on the crystal's structure and ground state.", "The gap in r²SCAN is typically 20 to 30% too narrow, by our tests."], "structure": {"cell": {"a": 4.145, "c": 21.689}, "sites": [["Ba", "4e", 0, 0, 0.1856], ["Sr", "2a", 0, 0, 0], ["Hf", "4e", 0, 0, 0.4048], ["O", "2b", 0, 0, 0.5], ["O", "4e", 0, 0, 0.3082], ["O", "8g", 0, 0.5, 0.093]], "relaxed_in": "r²SCAN", "starting_structure": "a calculated one from the Alexandria database"}, "values": {"bulk_modulus_GPa": 135, "shear_modulus_GPa": 74.6, "young_modulus_GPa": 189, "poisson_ratio": 0.27, "elastically_stable": true, "elastic_constants_GPa": {"C11": 287, "C12": 67.6, "C13": 70.2, "C33": 234, "C44": 55.3, "C66": 76.7}, "density_g_per_cm3": 7.41, "hydrostatic_bulk_modulus_GPa": 135, "bulk_modulus_bounds_GPa": [135, 136], "shear_modulus_bounds_GPa": [71.9, 77.4], "universal_anisotropy_index": 0.39, "bulk_over_shear_modulus": 1.81, "young_moduli_along_x_y_z_GPa": [257, 257, 206], "linear_compressibilities_along_x_y_z_per_TPa": [2.24, 2.24, 2.94], "longitudinal_sound_speed_km_per_s": 5.63, "transverse_sound_speed_km_per_s": 3.17, "mean_sound_speed_km_per_s": 3.53, "debye_temperature_K": 421, "minimum_lattice_thermal_conductivity_W_per_m_K": 1.1}, "ground_state": {"method": "r²SCAN", "program": "dft", "energy_above_hull_meV_per_atom": 36, "magnetic_order": "none"}, "run_times": {"this_property": ["r²SCAN relaxation in a fixed cell for the elastic constants, 2 runs (12 atoms, 100 k-points, 7 steps): 17 s each on 16 vCPUs (AMD EPYC).", "r²SCAN relaxation in a fixed cell for the elastic constants, 3 runs (12 atoms, 100 k-points): from 20 s (4 steps) to 33 s (6 steps) on 4 vCPUs (AMD EPYC), summing to 84 s.", "Together these used 15 vCPU-minutes."]}}